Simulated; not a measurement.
{"formula": "Nb2Rh2InSb", "space_group": "I-42d", "property": "electronic permittivity and Born charges", "method": {"name": "HSE06 perturbation theory, with the ions held, on the structure from r²SCAN", "program": "dft", "known_error": "In our tests of HSE06 on 19 crystals without moments, the electronic permittivity was typically 2% from the measured one, and at worst 35% too low."}, "notes": ["The structure's stability wasn't tested in HSE06.", "The values leave out spin–orbit coupling.", "The remaining notes are on the crystal's structure and ground state.", "In an intermetallic compound, boride, carbide or silicide of a transition metal, the gap in r²SCAN can be too wide as well as too narrow."], "caution": "Some of these results are doubtful; see the notes after them.", "structure": {"cell": {"a": 6.16, "c": 12.345}, "sites": [["Nb", "8c", 0, 0, 0.2467], ["Rh", "8d", 0.2591, 0.25, 0.125], ["In", "4a", 0, 0, 0], ["Sb", "4b", 0, 0, 0.5]], "relaxed_in": "r²SCAN", "starting_structure": "a calculated one from the Open Quantum Materials Database"}, "values": {"electronic_permittivity": null, "refractive_index": null, "principal_refractive_indices": null, "birefringence": null, "reflectance_below_the_gap": null, "electronic_polarisability_Å3_per_formula_unit": null, "electronic_permittivity_tensor": null, "born_charges_e": null}, "ground_state": {"method": "r²SCAN", "program": "dft", "energy_above_hull_meV_per_atom": 0, "magnetic_order": "none"}, "notes_on_the_results": {"notes": ["The numbers that follow are only as calculated, and are too unsure to count as results. The response to a field didn't converge with the k-points of our usual mesh, and no finer one was run.", "Electronic permittivity ε∞, with the ions held: 19.48 in the plane of a and b and 19.26 along c, with a mean of 19.41. Well below the gap and above the vibrations, the mean gives a refractive index of 4.405, and the birefringence is 0.025, with the lower index for a field along c.", "Born charges in e, as means over directions: Nb +4.45 (principal values +4.02, +4.39 and +4.95), Rh −5.84, In +1.00, Sb +1.77.", "Where the gap without exact exchange is narrow or closed, as it is here, HSE06's electronic permittivity can be far off."]}, "run_times": {"this_property": ["HSE06 single point (12 atoms, 32 k-points): 26 s on 16 vCPUs (Intel Xeon).", "HSE06 DFPT permittivity and Born charges with their ground state (12 atoms, 32 k-points): 27 min on 16 vCPUs (Intel Xeon).", "Together these used 7.4 vCPU-hours."]}}